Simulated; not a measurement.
{"formula": "PrPt2", "space_group": "Fd-3m", "property": "relaxed structure and ground state", "method": {"name": "RPBE", "program": "our DFT code", "in_general": "The crystal is relaxed with density functional theory in our DFT code, a plane-wave PAW code, using RPBE, a GGA functional, with spin. DFT starts from a learned potential's guess (PET-MAD or PET-OMat) where that lies near the starting structure, and from the starting structure too where the guess goes far. A few collinear magnetic orders are tried wherever a moment survives, and the relaxation keeps the starting symmetry unless such an order lowers it. All this is at 0 K, for perfectly ordered crystals, without zero-point energy, spin–orbit coupling, a Hubbard U or long-range dispersion forces.", "caveats": ["Holding 4f in the core can leave false steps in formation energy against La and Lu, which keep it in the valence. We haven't measured them in RPBE. A frozen 4f shell overstates the lanthanides' contraction. In our r²SCAN tests against measured cells, insulators' volumes were typically 2% too large with Pr or Nd and 1 to 2% too small with Dy to Tm, against 0.5% too large with Y, La or Lu.", "Our PAW files hold the 4f electrons of Pr in the core, as those of a trivalent ion, so its 4f moments and levels are left out unless a method treats that shell by name."]}, "notes": ["Pr is calculated as trivalent, with its 4f electrons held in the core, so their moment and levels are left out. Its PAW file is pslibrary's, regenerated by Quantum ESPRESSO 7.5's atomic code with an added f projector that was set by agreement with VASP.", "Holding 4f in the core can leave false steps in formation energy against La and Lu, which keep it in the valence. We haven't measured them in RPBE. A frozen 4f shell overstates the lanthanides' contraction. In our r²SCAN tests against measured cells, insulators' volumes were typically 2% too large with Pr or Nd and 1 to 2% too small with Dy to Tm, against 0.5% too large with Y, La or Lu."], "structure": {"origin_choice": 2, "cell": {"a": 7.892}, "sites": [["Pr", "8a", 0.125, 0.125, 0.125], ["Pt", "16d", 0.5, 0.5, 0.5]], "relaxed_in": "RPBE", "starting_structure": "a measured one from the Crystallography Open Database", "before_relaxation": {"space_group": "Fd-3m", "origin_choice": 2, "cell": {"a": 7.709}, "sites": [["Pr", "8a", 0.125, 0.125, 0.125], ["Pt", "16d", 0.5, 0.5, 0.5]]}}, "values": {"volume_Å3_per_atom": 20.48, "density_g_per_cm3": 14.35, "formation_energy_eV_per_atom": -1.001, "band_gap_eV": 0.0, "magnetic_order_without_4f_moments": "none"}, "measured": ["Measured at an unlisted temperature: a = 7.709 Å (Cryst. Electr. Field Eff. f-Electron Magn., Proc. 4th Int. Conf. 1981, 13, 1982; COD 1538203). The relaxed volume is 7.3% larger."], "notes_on_the_results": {"notes": ["Relaxed PrPt₂: space group Fd-3m, 6 atoms in the primitive cell, 20.48 Å³ per atom, 14.35 g/cm³", "Neighbours: Pr has 12 Pt at 3.27 Å and 4 Pr at 3.42 Å. Pt has 6 Pt at 2.79 Å and 6 Pr at 3.27 Å [icosahedron].", "Formation energy: −1.001 eV per atom, from double hcp Pr (space group P6_3/mmc) and fcc Pt (space group Fm-3m).", "Magnetism: no moments. No lower state came from starting with parallel spins. Pr's 4f moment is left out, since its 4f electrons are held in the core.", "Band gap (RPBE): none, so it is a metal. The density of states at the Fermi level, averaged over about 0.1 eV, is 0.30 per eV per atom."]}, "run_times": {"this_calculation": ["The learned potential PET-OMat, first guess at the structure, which DFT may not use (6 atoms): 7 s on 4 vCPUs (Intel Xeon).", "Our DFT code, RPBE single point, 5 runs (6 atoms): from 2 s (7×7×7 k-mesh, light settings) to 4 s (7×7×7 k-mesh, spin-polarised, light settings) on 4 vCPUs (AMD EPYC), summing to 15 s.", "Our DFT code, RPBE relaxation (6 atoms, 7×7×7 k-mesh, 6 steps): 8 s on 4 vCPUs (AMD EPYC).", "Our DFT code, RPBE single point with band energies (6 atoms, 7×7×7 k-mesh, bands at 72 k-points): 4 s on 4 vCPUs (AMD EPYC).", "Together these used 2.3 vCPU-minutes."]}}